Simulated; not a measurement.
{"material": "P6₃/mmc Ti(10-11) on Pm-3m NbIr₃(100)", "family": "joints between two conductors", "design": {"substrate": "NbIr3", "film": "Ti", "fit": 1}, "method": "One abrupt interface between two stoichiometric slabs in vacuum, at 0 K, with the film strained to the substrate. Indices are on the axes of each space group's standard setting. Each crystal was relaxed beforehand in r²SCAN+rVV10 in VASP. The learned potential PET-MAD ranked its faces and endings, and with D3 chose the arrangement, and but for magnetic metals and some other magnets set the film's thinning and inner displacements and each slab's far face, which DFT holds as they are. r²SCAN+rVV10 in our DFT code (PAW, 480 eV, dipole correction) relaxed up to 6 Å on each side of the interface, and the same atoms of each slab alone, for up to three pairs of endings. The values are those of the pair with the highest work of separation less the cost of its two cuts, which is the potential's less what the bare slabs gain in DFT.", "check_against_measurements": {"summary": "The works were compared with published values for 30 pairs. The 6 pairs of solid elements, whose values rest on estimated surface energies, were 0.27 J/m² off (root mean square), but the 24 of a metal on a carbide, nitride or boride, mostly measured as liquid drops and then raised by 28% (the median by which the solid metals' calculated surface energies exceed their liquids' measured surface tensions), were 1.3 J/m² too high on average, and their differences hardly beat predicting none (1.15 against 1.26 J/m²). The work functions of 41 faces, nearly all of elements, were 0.31 eV off, and 0.11 eV too low on average. Works between other compounds, and the distance, are unchecked. About a fifth of the library was added after this comparison: most of its magnets, ordered alloys and semimetals, every crystal of over 24 atoms, and those with Pr, Nd or a noble gas.", "properties": {"work of separation": {"bar": "missed, with an error in a change of 1.18 J/m², against a bar of 0.45 and 1.44 for predicting no change", "least_change_taken_as_resolved": "1.45 J/m²"}, "contact potential": {"bar": "missed, with an error in a change of 0.41 eV, against a bar of 0.30 and 0.82 for predicting no change", "least_change_taken_as_resolved": "0.45 eV"}}}, "warnings": ["Nothing tests how far the two crystals would react in time, or whether this interface could be grown. Other faces, endings or oxygen contents can give very different values."], "substrate": {"formula": "NbIr3", "space_group": "Pm-3m", "lattice_lengths_A": [3.888, 3.888, 3.888], "face": "(100)", "cells_in_the_ending": 1, "outer_planes_before_relaxing": "Ir₂, NbIr at 1.9 Å", "on_the_relaxed_bare_face": "each element's outermost atom lies at a depth of 0.0 Å for Ir and 1.7 Å for Nb", "bare_work_function_eV": 5.03}, "film": {"formula": "Ti", "space_group": "P6_3/mmc", "lattice_lengths_A": [2.93, 2.93, 4.638], "face": "(10-11)", "cells_in_the_ending": 1, "outer_planes_before_relaxing": "Ti, Ti at 0.4 Å, Ti at 2.2 Å, Ti at 2.6 Å", "note": "The lattice lengths are the unstrained crystal's, and the bare levels the strained film's.", "bare_work_function_eV": 4.17}, "fit": "3 cells of Ti(10-11) on 3 of NbIr₃(100), with [2-1-1-3] along [011], in 45.3 Å² and 72 atoms; the film is strained by +1.6% and −3.9% in the plane and +1.4% along its normal", "values": {"work_of_separation_J_per_m2": 6.79, "shortest_distance_across_A": 2.45, "contact_potential_eV": -0.86}, "standard_errors": {}, "definitions": {"work_of_separation_J_per_m2": "The energy to part the interface into two relaxed slabs, with the film still strained.", "shortest_distance_across_A": "The shortest distance between an atom of the substrate and one of the film.", "contact_potential_eV": "The film's work function less the substrate's, on the bare faces that join."}, "search": ["the learned potential PET-MAD, with D3's dispersion, relaxed 32 placings of 2 pairs of endings, and has a work of separation of 7.10 J/m² for this one", "NbIr₃ ends, before relaxing and in one cell of its face, in Ir₂, NbIr at 1.9 Å", "Ti ends, before relaxing and in one cell of its face, in Ti, Ti at 0.4 Å, Ti at 2.2 Å, Ti at 2.6 Å"], "other_endings": ["in the same DFT with NbIr₃ ending in NbIr, Ir₂ at 1.9 Å, which ranks 0.98 J/m² behind: contact potential −0.89 eV and work of separation 5.83 J/m², with a bare work function of 5.06 eV for NbIr₃ and Ti–Ir nearest across (its joined cell's furthest atom, of Ti, moved 0.94 Å)"], "bonding": "shortest distance across 2.45 Å (Ti–Ir, the film's atom first); contacts within 1.17 times their covalent radii and 0.7 Å of both atoms' shortest: Ti–Ir 52.9 per nm² at 2.45–3.10 Å", "structure": {"cell_A": [[3.888, 3.888, 0.0], [-7.776, 3.888, 0.0], [0.0, 0.0, 36.0]], "symbols": "Nb Ir Ir Ir Nb Ir Ir Ir Nb Ir Ir Ir Nb Ir Ir Ir Nb Ir Ir Ir Nb Ir Ir Ir Nb Ir Ir Ir Nb Ir Ir Ir Nb Ir Ir Ir Ti Ti Ti Ti Ti Ti Ti Ti Ti Ti Ti Ti Ti Ti Ti Ti Ti Ti Ti Ti Ti Ti Ti Ti Ti Ti Ti Ti Ti Ti Ti Ti Ti Ti Ti Ti", "substrate_atoms": 36, "positions_from_the_learned_potential_A": [[-3.88, 3.89, 6.56], [-1.94, 5.83, 6.58], [-3.89, 5.83, 8.45], [-1.94, 3.89, 8.45], [-3.89, 3.89, 10.46], [-1.94, 5.83, 10.41], [-3.89, 5.83, 12.36], [-1.94, 3.89, 12.35], [-3.89, 3.89, 14.31], [-1.94, 5.83, 14.29], [-3.87, 5.83, 16.22], [-1.94, 3.91, 16.21], [-7.77, 3.89, 6.56], [-5.83, 5.83, 6.58], [0.0, 1.94, 8.45], [-5.83, 3.89, 8.45], [-7.77, 3.89, 10.46], [-5.83, 5.83, 10.41], [0.0, 1.94, 12.36], [-5.83, 3.89, 12.36], [-0.0, 0.0, 14.33], [1.94, 1.95, 14.3], [-0.05, 1.9, 16.28], [-5.83, 3.9, 16.22], [0.01, 3.89, 6.56], [-1.94, 1.94, 6.58], [0.0, 5.83, 8.45], [1.95, 3.89, 8.45], [0.0, 3.89, 10.46], [-1.94, 1.94, 10.41], [-3.88, 1.94, 12.36], [1.94, 3.89, 12.35], [0.0, 3.89, 14.34], [-1.94, 1.94, 14.3], [-3.85, 1.98, 16.26], [1.91, 3.86, 16.25], [-4.09, 3.85, 29.44], [-6.87, 3.99, 29.08], [-3.75, 5.66, 27.38], [-5.24, 3.25, 26.97], [-7.25, 3.7, 25.07], [-4.85, 5.14, 24.74], [-5.56, 3.0, 22.82], [-4.45, 7.07, 22.52], [-5.25, 4.72, 20.57], [-3.0, 6.27, 20.36], [-4.05, 7.54, 18.07], [-5.98, 5.62, 18.11], [2.39, 2.55, 29.44], [-0.39, 2.7, 29.08], [2.73, 4.37, 27.38], [1.24, 1.95, 26.97], [-0.77, 2.4, 25.07], [1.63, 3.84, 24.74], [0.92, 1.71, 22.82], [-1.88, 1.84, 22.49], [1.51, 3.67, 20.39], [-0.13, 1.38, 20.31], [-2.05, 1.87, 18.26], [-0.12, 3.82, 17.97], [1.09, 5.15, 29.44], [-1.68, 5.29, 29.08], [-2.45, 3.07, 27.38], [-0.05, 4.55, 26.97], [-2.06, 4.99, 25.07], [-3.55, 2.54, 24.74], [-0.37, 4.3, 22.82], [-3.22, 4.44, 22.52], [-3.85, 2.33, 20.53], [-1.51, 3.83, 20.31], [-3.5, 4.25, 18.23], [-1.57, 6.19, 18.17]], "relaxed_positions_A": [[-3.88, 3.89, 6.56], [-1.94, 5.83, 6.58], [-3.89, 5.83, 8.45], [-1.94, 3.89, 8.45], [-3.89, 3.89, 10.46], [-1.94, 5.83, 10.41], [-3.89, 5.83, 12.36], [-1.94, 3.89, 12.36], [-3.88, 3.89, 14.33], [-1.94, 5.84, 14.31], [-3.88, 5.82, 16.25], [-1.93, 3.92, 16.28], [-7.77, 3.89, 6.56], [-5.83, 5.83, 6.58], [0.0, 1.94, 8.45], [-5.83, 3.89, 8.45], [-7.77, 3.89, 10.46], [-5.83, 5.83, 10.41], [0.0, 1.94, 12.35], [-5.83, 3.89, 12.36], [-0.01, -0.01, 14.33], [1.94, 1.94, 14.31], [-0.04, 1.91, 16.27], [-5.83, 3.9, 16.28], [0.01, 3.89, 6.56], [-1.94, 1.94, 6.58], [0.0, 5.83, 8.45], [1.95, 3.89, 8.45], [0.0, 3.89, 10.46], [-1.94, 1.94, 10.41], [-3.89, 1.95, 12.36], [1.94, 3.89, 12.36], [-0.0, 3.88, 14.37], [-1.94, 1.94, 14.3], [-3.84, 1.96, 16.27], [1.92, 3.86, 16.26], [-4.12, 3.91, 29.53], [-6.89, 4.05, 29.18], [-3.77, 5.72, 27.47], [-5.26, 3.31, 27.07], [-7.27, 3.76, 25.16], [-4.88, 5.2, 24.83], [-5.58, 3.07, 22.92], [-4.48, 7.11, 22.6], [-5.22, 4.87, 20.68], [-2.9, 6.39, 20.43], [-4.18, 7.44, 18.18], [-6.11, 5.52, 18.17], [2.36, 2.62, 29.53], [-0.41, 2.76, 29.18], [2.7, 4.43, 27.47], [1.22, 2.02, 27.07], [-0.79, 2.46, 25.16], [1.6, 3.9, 24.83], [0.9, 1.77, 22.92], [-1.91, 1.92, 22.59], [1.42, 3.72, 20.55], [-0.17, 1.39, 20.43], [-2.0, 1.91, 18.29], [-0.04, 3.84, 18.0], [1.06, 5.21, 29.53], [-1.71, 5.35, 29.18], [-2.48, 3.13, 27.47], [-0.08, 4.61, 27.07], [-2.09, 5.05, 25.16], [-3.58, 2.61, 24.83], [-0.4, 4.36, 22.92], [-3.22, 4.5, 22.6], [-3.86, 2.37, 20.61], [-1.54, 3.88, 20.39], [-3.53, 4.3, 18.29], [-1.59, 6.19, 18.11]], "largest_force_eV_per_A": 0.025}, "run_times": ["structure search with the learned potential PET-MAD and D3 (72 atoms): 168 s on 16 vCPUs (AMD EPYC).", "r²SCAN+rVV10 relaxation of a slab in our DFT code, 5 runs (36 to 72 atoms): 59 to 392 s each on 16 vCPUs (AMD EPYC).", "r²SCAN+rVV10 single point of a slab in our DFT code, 5 runs (36 to 72 atoms): 33 to 277 s each on 16 vCPUs (AMD EPYC, Intel Xeon)."]}